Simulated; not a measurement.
{"formula": "Cu3AsS4", "space_group": "I-42m", "property": "core-level binding energy in X-ray photoemission", "of": {"line": "As 3d5/2"}, "method": {"name": "HSE06 without the valence electrons' spin–orbit coupling, with a core electron taken out of one atom in a supercell of 64 atoms, and the valence electrons relaxed (ΔSCF)", "program": "dft", "known_error": "In our tests without moments, this calculation in HSE06 put 15 measured lines of elements past Ti too low by 0.4 to 2.8 eV, so only differences between one element's crystals should be set against measurements."}, "notes": ["Counted from the valence band's top, an energy tells as much of that top as of the atom's charge, and a spectrum that is counted from the Fermi level would lie higher.", "The energies are the calculation's own, with no measured line to set their scale. In the supercell, the DFT code's search for a lower state of the electrons was off. Satellites, vibrations and surfaces are left out.", "The remaining notes are on the crystal's structure and ground state.", "r²SCAN puts Cu's and Ag's filled d levels too high, so such a compound's gap is typically 0.6 to 1.1 eV too narrow, and can close."], "caution": "Some of these results are doubtful; see the notes after them.", "values": {"binding_energy_from_the_valence_band_top_eV": null, "counted_from": "the valence band's top"}, "structure": {"cell": {"a": 5.258, "c": 10.481}, "sites": [["Cu", "2a", 0, 0, 0], ["Cu", "4d", 0, 0.5, 0.25], ["As", "2b", 0, 0, 0.5], ["S", "8i", 0.2531, 0.2531, 0.1258]], "relaxed_in": "r²SCAN", "starting_structure": "a calculated one from the Materials Cloud three-dimensional crystals database, as copied in the data set Massive Atomic Diversity"}, "ground_state": {"method": "r²SCAN", "program": "dft", "energy_above_hull_meV_per_atom": 22, "magnetic_order": "none"}, "notes_on_the_results": {"notes": ["The hole leaves the supercell charged, and the permittivity with which that is corrected for couldn't be calculated. So the energies are too low, by up to about 1.5 eV in a supercell of the usual size, and aren't counted as this crystal's values. The range over the sites needs no such correction.", "These are the figures that aren't counted. As 42.54 eV.", "In HSE06 it has a gap of 0.7 eV on this calculation's k-points, where its ground state's own bands leave none. The zero is that of those few points."]}, "run_times": {"this_property": ["HSE06 single point (8 atoms, 6×6×6 k-mesh): 50 s on 16 vCPUs (AMD EPYC).", "HSE06 ΔSCF core-level binding energy from a ground state and a spin-polarised core-hole run (64 atoms, 9 k-points): 18 min on 32 vCPUs (AMD EPYC).", "r²SCAN single point, 2 runs (8 atoms): 3 s (72 k-points) and 5 s (6×6×6 k-mesh) on 4 vCPUs (AMD EPYC).", "r²SCAN ΔSCF core-level binding energy from a ground state and a spin-polarised core-hole run (64 atoms, 3×3×3 k-mesh): 4.3 min on 16 vCPUs (AMD EPYC).", "Together these used 11 vCPU-hours."]}}